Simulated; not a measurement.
{"formula": "WTe2", "space_group": "Pmn2_1", "property": "the optical frequencies, with the atoms that move in each", "method": {"name": "lattice dynamics at Γ, starting from the crystal as relaxed in HSE06", "program": "our DFT code", "run_in": "HSE06", "as_run": ["Our DFT code calculated the vibrations at Γ from displacements in HSE06, for the relaxed crystal. No second code here has checked a metal's vibrations in a hybrid."], "in_general": "The harmonic frequencies at the zone centre of the primitive cell are calculated in the ground state's own method and magnetic order, for a metal or an insulator. They leave out the longitudinal shift, anharmonicity and the rest of the zone, so they can't show that a crystal is stable. Against 15 or more crystals' measurements, r²SCAN's and HSE06's highest frequency was typically 2 or 3% off, more if soft. Our DFT code gives the force constants, or VASP the forces on displaced atoms, from which our own scripts take them. The scripts impose the crystal's symmetry and the acoustic sum rule, and find the modes."}, "notes": ["Our DFT code calculated the vibrations at Γ from displacements in HSE06, for the relaxed crystal. No second code here has checked a metal's vibrations in a hybrid."], "caution": "Some of these results are doubtful; see the notes after them.", "structure": {"cell": {"a": 3.461, "b": 6.289, "c": 15.799}, "sites": [["W", "2a", 0, 0.0698, 0], ["W", "2a", 0, 0.5729, 0.4884], ["Te", "2a", 0, 0.1807, 0.4018], ["Te", "2a", 0, 0.3302, 0.8637], ["Te", "2a", 0, 0.6776, 0.0867], ["Te", "2a", 0, 0.8333, 0.6247]], "relaxed_in": "HSE06", "starting_structure": "a calculated one from the Materials Project"}, "values": {"lowest_optical_vibration_at_Γ_in_cm⁻¹": 3, "highest_vibration_at_Γ_without_the_longitudinal_shift_in_cm⁻¹": 250}, "notes_on_the_results": {"notes": ["Optical vibrations at Γ in cm⁻¹, each with the element that has the largest share of its kinetic energy: 3 (58% Te), 8 (58% Te), 10 (58% Te), 86 (84% Te), 87 (84% Te), 90 (60% Te), 90 (60% Te), 112 (100% Te), 112 (100% Te), 116 (92% Te), 116 (92% Te), 124 (83% Te), 124 (83% Te), 133 (95% Te), 134 (95% Te), 138 (94% Te), 139 (94% Te), 139 (84% Te), 140 (84% Te), 162 (50% Te), 162 (50% Te), 164 (59% W), 164 (60% W), 167 (87% Te), 167 (86% Te), 181 (56% Te), 181 (57% Te), 223 (77% W), 224 (71% W), 227 (71% W), 227 (75% W), 250 (52% W), 250 (52% W).", "The lowest frequency is too near zero to tell whether the crystal would distort, since for such a vibration a real one under 20 cm⁻¹ can't be told from an imaginary one.", "Each element's frequency in cm⁻¹, if one of its atoms moved in every primitive cell, all in step, with the other atoms held, as a root mean square over sites and directions: W 167 and Te 137. That leaves out the forces between an atom and its own copies, the nearest 3.5 Å away, so an atom that moved alone could be far faster. The root mean square of all the frequencies at Γ, with the three acoustic ones as zero, is 147 cm⁻¹."], "on_the_method": {"caveats": ["The lowest frequency is too near zero to tell whether the crystal would distort, since for such a vibration a real one under 20 cm⁻¹ can't be told from an imaginary one."]}}, "run_times": {"this_calculation": ["Our DFT code, HSE06 finite-difference Γ-point phonons with their ground state (12 atoms, 256 k-points): 3.6 h on 32 vCPUs (AMD EPYC)."]}}